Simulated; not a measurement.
{"formula": "K2MgHF3", "space_group": "Immm", "property": "effective masses", "method": {"name": "r²SCAN without spin–orbit coupling or phonons, as the bare bands' conductivity masses, averaged over each edge's carriers at 300 K", "program": "The DFT code and BoltzTraP2 26.3.1", "known_error": "In our tests against HSE06 with spin–orbit coupling, r²SCAN's mean masses were 8% off for the electrons of 12 semiconductors and 13% off for the holes of nine, which were mostly too light."}, "notes": ["A carrier's mass is the harmonic mean over directions.", "The distance to the next band is the least at one k-point, among the states within 0.1 eV of the edge.", "Values are capped at 50 mₑ. A heavier mass is only rough, and the interpolation's noise can make it far too light.", "Coordinates of k are in the reciprocal axes of the conventional cell.", "The remaining notes are on the crystal's structure and ground state.", "The gap in r²SCAN is typically 20 to 30% too narrow, by our tests."], "structure": {"cell": {"a": 3.893, "b": 3.985, "c": 13.212}, "sites": [["K", "4i", 0, 0, 0.3515], ["Mg", "2a", 0, 0, 0], ["H", "2b", 0, 0.5, 0.5], ["F", "2d", 0.5, 0, 0.5], ["F", "4i", 0, 0, 0.1518]], "relaxed_in": "r²SCAN", "starting_structure": "a calculated one from the Alexandria database"}, "values": {"electron_mass_mₑ": 0.81, "electron_masses_by_direction_mₑ": {"along b": 0.67, "along a": 0.73, "along c": 1.2}, "electron_density_of_states_mass_mₑ": 0.83, "effective_density_of_conduction_states_at_300_K_per_cm3": 1.9e+19, "conduction_bottom_at": "zone-boundary point k = (0, 0, 1)", "distance_to_the_next_conduction_band_eV": 1.75, "hole_mass_mₑ": 2.3, "hole_masses_by_direction_mₑ": {"along a": 1.2, "along b": 2.2, "along c": "over 50"}, "hole_density_of_states_mass_mₑ": 4.7, "effective_density_of_valence_states_at_300_K_per_cm3": 2.5e+20, "valence_top_at": "zone-boundary point k = (0.5, 0, 0.5)", "distance_to_the_next_valence_band_eV": 2.61}, "ground_state": {"method": "r²SCAN", "program": "dft", "energy_above_hull_meV_per_atom": 17, "magnetic_order": "none"}, "notes_on_the_results": {"notes": ["Holes, whose edge lies at the zone-boundary point k = (0.5, 0, 0.5): 1.22 mₑ along a, 2.16 along b and 310 along c, with a harmonic mean of 2.34. Their density-of-states mass, with all bands and valleys, is 4.68 mₑ. At the edge's own wavevector, the next band lies 2.75 eV lower. Among the states within 0.1 eV of the edge, that vertical distance falls to about 2.61 eV."]}, "run_times": {"this_property": ["r²SCAN single point with band energies, 4 runs (7 atoms, 120 k-points): from 6 s (bands at 1 k-point) to 12 s (bands at 254 k-points) on 4 vCPUs (Intel Xeon), summing to 38 s.", "r²SCAN single point with band energies, 2 runs (7 atoms, 120 k-points, bands at 320 k-points): 6 s each on 16 vCPUs (Intel Xeon).", "BoltzTraP2, band interpolation and Boltzmann transport (7 atoms, 2 bands, 501 irreducible k-points): 6 s on 4 vCPUs (AMD EPYC).", "Together these used 6.1 vCPU-minutes."]}}